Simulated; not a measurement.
{"formula": "Na5Cr(PO4)2F2", "space_group": "P-3", "property": "refractive index and optical absorption", "method": {"name": "r²SCAN+U by independent particles, moved to HSE06's gap, without excitons, local fields, phonons or spin–orbit coupling", "program": "dft", "known_error": "We have no test on magnets, and in our tests on 54 other crystals with direct gaps over 1.2 eV, it missed the refractive index measured below the gap by 3% on average."}, "notes": ["In a magnet one shift for all transitions is crude, and those within an ion's own shell, which colour many such crystals, are missing.", "The onsets share the error of HSE06's gap. In our tests on 44 magnetic insulators of 3d metals, HSE06 missed the measured gap, mostly an edge of absorption, by 0.7 eV on average, and was usually too wide.", "Coordinates of k are in the reciprocal axes of the conventional cell.", "The remaining notes are on the crystal's structure and ground state.", "A measured crystal that otherwise matches it is reported with a distortion to a lower symmetry, which the calculated one lacks.", "In our tests on oxides, the gap in r²SCAN with a U missed measured ones by 0.5 eV on average, and was about as often too wide as too narrow.", "r²SCAN+U can choose the wrong magnetic order, or give one to a crystal that really has none."], "caution": "The crystal's structure or ground state is in some doubt; see the notes after the results.", "values": {"refractive_index_at_long_wavelengths": 1.56, "electronic_permittivity": 2.42, "refractive_index_at_589_nm": 1.57, "birefringence_at_long_wavelengths": 0.005, "birefringence_at_589_nm": 0.006, "abbe_number": 59, "onset_of_direct_absorption_at_1_per_μm_eV": 5.62, "onset_above_band_gap_eV": 0.37, "onset_of_direct_absorption_at_10_per_μm_eV": 5.92, "direct_absorption_at_589_nm_per_μm": 0, "efficiency_of_an_ideal_solar_cell_0.5_μm_thick_by_direct_absorption_percent": 0.0}, "structure": {"cell": {"a": 10.545, "c": 6.651}, "sites": [["Na", "1a", 0, 0, 0], ["Na", "1b", 0, 0, 0.5], ["Na", "2d", "1/3", "2/3", 0.0732], ["Na", "2d", "1/3", "2/3", 0.5082], ["Na", "3e", 0.5, 0, 0], ["Na", "6g", 0.1427, 0.3152, 0.2611], ["Cr", "3f", 0.5, 0, 0.5], ["P", "6g", 0.1832, 0.369, 0.7511], ["O", "6g", 0.0735, 0.6519, 0.7128], ["O", "6g", 0.0932, 0.2012, 0.7445], ["O", "6g", 0.1374, 0.434, 0.5741], ["O", "6g", 0.1711, 0.4311, 0.9521], ["F", "6g", 0.1404, 0.6236, 0.2983]], "relaxed_in": "r²SCAN+U (U = 1 eV on Cr)", "starting_structure": "a measured one from the Crystallography Open Database"}, "ground_state": {"method": "r²SCAN+U", "program": "dft", "energy_above_hull_meV_per_atom": 0, "magnetic_order": "ferromagnetic", "kind_of_order_is_decided_in_this_method": false}, "notes_on_the_results": {"notes": ["Every transition is moved up by 1.60 eV, which makes the least direct gap 5.27 eV, as in HSE06. That is also its band gap, to within 0.02 eV.", "The transition across r²SCAN+U's least direct gap, at a point near k = (0.33, −0.08, 0.19), is forbidden or nearly so: its Kane energy 2|p|²/m is under 0.01 eV. The first transition at that point whose mean Kane energy is 1 eV or more lies 2.37 eV higher.", "Direct absorption that is under 1 per μm, but can still matter in a thick piece, begins at the least direct gap of 5.27 eV.", "The polarisations' onsets lie close together: their spread, from where one reaches 1 per μm to where all do, is 0.01 eV.", "Up to 12 eV, the mean ε₂, smoothed by 0.1 eV, has 6 peaks, of which the lowest in energy and the most prominent are 0.37 at 6.0 eV, 1.1 at 7.6 eV, 1.8 at 9.6 eV and 1.8 at 11.0 eV.", "The remaining notes are on the crystal's structure and ground state.", "The crystal's relaxation began in space group P3 with 54 atoms in the primitive cell, and ended within 0.03 Å of the higher symmetry of space group P-3.", "The magnetic order is undecided, since the lowest states are too close to rank with confidence."]}, "run_times": {"this_property": ["HSE06 single point with band energies (54 atoms, 9 k-points, bands at 5 k-points, spin-polarised): 2.2 min on 32 vCPUs (AMD EPYC).", "r²SCAN+U single point with independent-particle optics (54 atoms, 72 k-points, 361 bands, k·p interpolation between the k-points, spin-polarised): 2.9 min on 16 vCPUs (AMD EPYC).", "r²SCAN+U single point with independent-particle optics (54 atoms, 72 k-points, 1 k-point for the optics, 102 empty bands, spin-polarised): 2.3 min on 16 vCPUs (AMD EPYC).", "Together these used 2.6 vCPU-hours."]}}